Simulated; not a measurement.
{"material": "amorphous SiO₂/largely crystalline HfO₂ with an oxide layer of 50% Sm and 50% Sr", "family": "dipole layers between amorphous silica and largely crystalline hafnia", "design": {"dopant": "Sm", "codopant": "Sr", "share": 50}, "added_cations_1e14_per_cm2": {"Sm": 3.63, "Sr": 3.63}, "method": "Learned potentials made this structure. NEP89 quenched the two films, and PET-MAD relaxed them, and then, with every mass set to 25 u, melted the middle of the stack at 5000 K, held it at 3200 K for 4.5 ps, cooled it to 1400 K in 9 ps and then to 100 K, and relaxed it. r²SCAN in our DFT code at 500 eV (PAW, Γ point, dipole correction) then relaxed it for up to 12 steps, towards 0.12 eV/Å. Atoms tagged 0 stayed where the potentials put them, and those tagged 2 moved as one body. The undoped stacks' and crystalline oxides' values were calculated beforehand in our DFT code, with the same PAW files. A threshold shift is the vacuum step of a blank, which is the same stack with a layer of HfO₂, less this stack's. The learned potential is poor for open 4f shells, so it melted Y in place of Sm, and only the DFT relaxation tells the two apart. There Sm is trivalent, with its 4f electrons held in the core, so their levels are left out of the gap.", "check_against_measurements": "This method missed its check: for six elements, differences between mean shifts were 0.32 V off, where 0.25 was allowed and predicting no change gives 0.44. That supports a large change's direction, and not its size. The other quantities are unchecked. No measured shift was compared for Sm. Measured with Sr alone, in other stacks: the most negative of five caps of unknown dose (Kirsch et al., Applied Physics Letters, 2008), whose shifts were 0.25 to 0.6 V in size (Sivasubramani et al., VLSI Symposium 2007).", "limits": "There is no silicon channel, gate metal or fixed charge, and the layer was put at the interface by hand. The potentials have no explicit long-range electrostatics. PET-MAD's energies favour large dipoles more than r²SCAN's do, so it probably exaggerates differences between layers. The slab's free faces can set its gap. The melt's height is fixed by an assumed volume for each oxide, which the added thickness mostly repeats.", "note": "This is one small glass. Its step scatters from glass to glass by 0.6 to 1.2 V, depending on the layer, so only the mean of many is a prediction. A state's shares are as our DFT code divides it among the atoms, and another division would give other shares.", "caution": "Some of these results are doubtful; see the notes after them.", "zero_of_the_shifts": "The blank only adds HfO₂ to HfO₂, which should shift nothing, yet its vacuum step lies 0.26 ± 0.05 V from that of the stack with no layer, for an unknown cause. So the zero of these shifts is unsure by about that much, and those from the blank were mostly more negative than the measured ones.", "threshold_shift_of_all_cells_V": {"mean": -0.923, "standard_error": 0.067, "cells": 128, "mean_from_the_stack_with_no_layer": -0.659}, "r2SCAN": {"vacuum_step_hafnia_less_silica_eV": -0.819, "slab_gap_eV": 4.425, "highest_filled_state_shares": {"Si": 0.0, "O": 0.95, "Hf": 0.02, "Sr": 0.01, "Sm": 0.01}, "lowest_empty_state_shares": {"Si": 0.0, "O": 0.4, "Hf": 0.59, "Sr": 0.0, "Sm": 0.01}, "threshold_shift_V": -0.586, "largest_force_left_eV_per_angstrom": 0.096, "dopants": {"Sm": {"effective_coordination_number": 5.65, "oxygen_bond_angstrom": 2.347, "share_of_its_oxygens_on_Si": 0.36, "share_of_its_oxygens_on_Hf": 0.82}, "Sr": {"effective_coordination_number": 4.81, "oxygen_bond_angstrom": 2.552, "share_of_its_oxygens_on_Si": 0.33, "share_of_its_oxygens_on_Hf": 0.81}}, "Si_O_Si_bridges": 42, "oxygens_on_one_Si": 12, "O_O_bonds": 0}, "structure_from_the_learned_potentials": {"cell_angstrom": [10.5, 10.5, 29.0], "elements": "Si O Si O O Si Si O Si O O O O Si O Si O O O O Si O Si O O Si Si Si O O O O Si O O Si O O O Si O O O Si O Si O O O O O O O Si Si O O O O O O O Si Si Si O Si O O Si O O O Hf O O O Hf Hf O Hf O O O O O O O O O O Hf O O O Hf O O O Hf O O O O O Hf O O O Hf O Hf O Hf Hf O Hf O O O O O Hf Hf O Hf Hf O O O Hf O Hf Hf O O Hf O O O Hf O Hf Hf Sr Sm O O O Sr O Sr Sm Sm O O O Sr O O O Sm", "tags": "000011000110111111111010000111101010110101001101010011001110000000001100122111212212122122211111112122112221221221221211122211112212211221222111111111111111111111", "positions_angstrom": [[4.75, 7.036, 8.571], [2.42, 5.132, 5.826], [0.911, 1.338, 6.09], [9.968, 1.146, 5.322], [7.203, 9.305, 11.536], [7.169, 5.5, 9.239], [4.015, 5.354, 6.203], [6.361, 6.863, 8.782], [9.177, 10.267, 5.754], [10.077, 7.667, 9.571], [7.336, 5.874, 14.262], [8.077, 5.046, 7.924], [3.046, 1.604, 11.454], [4.277, 0.709, 10.943], [6.538, 4.283, 10.004], [3.081, 3.898, 14.37], [2.143, 3.897, 10.478], [9.839, 7.012, 12.136], [4.505, 0.928, 9.361], [1.973, 8.816, 9.543], [1.418, 4.761, 9.313], [4.184, 5.686, 7.812], [3.051, 8.393, 10.709], [8.884, 2.545, 8.036], [4.571, 6.675, 5.415], [6.017, 2.934, 6.178], [1.333, 4.062, 6.419], [7.103, 0.349, 11.208], [2.28, 7.842, 12.017], [8.43, 8.174, 16.544], [3.879, 9.676, 11.259], [9.097, 10.41, 7.394], [9.707, 6.486, 10.602], [2.568, 8.235, 5.434], [4.108, 2.718, 14.906], [8.727, 3.839, 7.063], [0.422, 2.149, 11.675], [7.071, 0.92, 9.655], [7.56, 3.459, 5.974], [7.886, 4.443, 14.845], [10.188, 4.301, 6.426], [5.668, 0.99, 11.776], [1.618, 2.688, 5.584], [0.97, 7.788, 8.787], [1.712, 6.31, 8.912], [10.024, 0.782, 11.376], [4.386, 8.223, 7.511], [0.098, 9.941, 11.952], [6.209, 0.022, 7.43], [9.888, 0.7, 9.778], [0.701, 8.116, 7.252], [10.209, 9.089, 5.234], [10.43, 5.045, 10.114], [1.953, 2.772, 11.632], [6.171, 10.5, 5.8], [0.667, 1.459, 7.69], [8.134, 6.137, 10.494], [2.261, 3.423, 13.065], [4.093, 7.35, 10.022], [5.818, 1.536, 5.339], [7.659, 10.104, 5.224], [1.819, 3.884, 7.941], [4.148, 8.184, 5.888], [5.887, 1.155, 8.54], [1.2, 8.951, 5.948], [4.926, 4.071, 5.786], [9.696, 1.158, 8.28], [5.078, 9.391, 5.299], [8.45, 1.144, 11.83], [5.606, 2.362, 15.624], [1.77, 10.483, 5.96], [5.759, 2.565, 7.749], [8.989, 6.302, 19.033], [4.315, 2.524, 23.351], [0.314, 9.528, 21.763], [6.824, 4.279, 20.015], [1.667, 0.644, 20.119], [5.476, 9.655, 19.633], [6.981, 7.774, 22.248], [1.218, 6.25, 17.668], [4.317, 6.023, 23.35], [3.172, 0.775, 23.773], [6.859, 0.72, 20.1], [5.614, 7.773, 23.721], [3.588, 7.698, 15.729], [0.317, 6.026, 21.763], [5.565, 9.527, 21.765], [3.416, 0.684, 16.593], [0.362, 4.274, 23.718], [8.091, 2.524, 21.96], [8.093, 6.025, 21.958], [0.608, 2.536, 19.613], [6.516, 7.894, 20.003], [1.093, 9.581, 17.875], [1.559, 4.333, 20.133], [8.014, 4.526, 18.326], [8.87, 9.174, 14.214], [1.521, 2.131, 17.923], [8.421, 4.275, 23.771], [0.453, 5.91, 19.443], [5.562, 2.526, 21.764], [3.173, 7.776, 23.772], [9.748, 1.022, 19.55], [1.17, 7.744, 20.104], [0.312, 2.524, 21.76], [9.566, 2.524, 23.348], [3.17, 4.275, 23.776], [3.855, 8.912, 18.849], [5.612, 4.274, 23.72], [9.569, 9.524, 23.351], [6.667, 9.667, 17.832], [9.566, 6.024, 23.348], [0.365, 0.776, 23.72], [8.186, 0.611, 18.435], [1.73, 4.275, 22.247], [2.843, 9.526, 21.961], [2.841, 0.109, 18.283], [5.565, 6.024, 21.763], [9.897, 3.957, 18.835], [3.877, 5.401, 17.019], [8.973, 9.163, 19.087], [8.423, 0.777, 23.775], [4.317, 9.525, 23.35], [6.98, 0.775, 22.25], [4.158, 3.708, 19.314], [2.272, 6.259, 15.952], [7.43, 9.712, 15.584], [1.31, 9.751, 14.46], [2.84, 2.526, 21.962], [2.844, 6.024, 21.961], [5.705, 2.566, 19.484], [5.613, 0.776, 23.722], [1.729, 0.774, 22.246], [0.73, 8.416, 13.119], [7.582, 2.507, 18.299], [8.092, 9.525, 21.967], [1.731, 7.775, 22.247], [4.411, 0.926, 19.358], [8.422, 7.772, 23.774], [0.364, 7.776, 23.719], [6.979, 4.275, 22.247], [8.886, 3.641, 13.892], [0.281, 9.568, 19.71], [7.724, 7.707, 18.341], [3.825, 9.863, 14.704], [3.306, 3.294, 17.357], [6.642, 6.092, 17.648], [5.366, 2.597, 17.207], [6.455, 3.631, 15.049], [8.268, 3.638, 11.54], [8.961, 0.422, 16.537], [10.3, 2.69, 15.818], [7.734, 7.796, 13.015], [10.497, 8.998, 16.061], [1.929, 4.059, 15.551], [3.731, 5.362, 14.308], [6.197, 8.436, 14.637], [4.628, 6.053, 19.415], [0.777, 7.206, 14.845], [6.183, 0.896, 15.241], [8.575, 4.448, 16.336], [5.38, 6.372, 15.61]]}, "structure_after_r2SCAN": {"cell_angstrom": [10.5, 10.5, 29.0], "elements": "Si O Si O O Si Si O Si O O O O Si O Si O O O O Si O Si O O Si Si Si O O O O Si O O Si O O O Si O O O Si O Si O O O O O O O Si Si O O O O O O O Si Si Si O Si O O Si O O O Hf O O O Hf Hf O Hf O O O O O O O O O O Hf O O O Hf O O O Hf O O O O O Hf O O O Hf O Hf O Hf Hf O Hf O O O O O Hf Hf O Hf Hf O O O Hf O Hf Hf O O Hf O O O Hf O Hf Hf Sr Sm O O O Sr O Sr Sm Sm O O O Sr O O O Sm", "tags": "000011000110111111111010000111101010110101001101010011001110000000001100122111212212122122211111112122112221221221221211122211112212211221222111111111111111111111", "positions_angstrom": [[4.75, 7.036, 8.571], [2.42, 5.132, 5.826], [0.911, 1.338, 6.09], [9.968, 1.146, 5.322], [7.182, 9.271, 11.276], [7.142, 5.488, 9.211], [4.015, 5.354, 6.203], [6.361, 6.863, 8.782], [9.177, 10.267, 5.754], [10.049, 7.61, 9.505], [7.37, 5.674, 14.024], [8.077, 5.046, 7.924], [3.044, 1.577, 11.38], [4.28, 0.669, 10.923], [6.454, 4.299, 9.959], [3.138, 3.814, 14.263], [2.161, 3.911, 10.462], [9.897, 6.887, 12.037], [4.515, 0.86, 9.339], [1.963, 8.822, 9.535], [1.432, 4.757, 9.293], [4.184, 5.686, 7.812], [3.02, 8.374, 10.717], [8.884, 2.545, 8.036], [4.571, 6.675, 5.415], [6.017, 2.934, 6.178], [1.333, 4.062, 6.419], [7.11, 0.331, 11.134], [2.242, 7.818, 12.0], [8.251, 7.965, 16.267], [3.865, 9.652, 11.273], [9.097, 10.41, 7.394], [9.723, 6.399, 10.516], [2.568, 8.235, 5.434], [4.173, 2.634, 14.757], [8.727, 3.839, 7.063], [0.422, 2.137, 11.583], [7.09, 1.037, 9.64], [7.56, 3.459, 5.974], [7.958, 4.276, 14.64], [10.188, 4.301, 6.426], [5.679, 0.95, 11.742], [1.618, 2.688, 5.584], [0.97, 7.788, 8.787], [1.727, 6.315, 8.929], [10.033, 0.756, 11.35], [4.386, 8.223, 7.511], [0.174, 9.947, 11.9], [6.209, 0.022, 7.43], [9.849, 0.666, 9.761], [0.701, 8.116, 7.252], [10.209, 9.089, 5.234], [10.406, 4.972, 9.988], [1.952, 2.743, 11.564], [6.171, 10.5, 5.8], [0.667, 1.459, 7.69], [8.132, 6.084, 10.461], [2.245, 3.344, 13.012], [4.09, 7.353, 10.02], [5.818, 1.536, 5.339], [7.659, 10.104, 5.224], [1.819, 3.884, 7.941], [4.148, 8.184, 5.888], [5.887, 1.155, 8.54], [1.2, 8.951, 5.948], [4.926, 4.071, 5.786], [9.696, 1.158, 8.28], [5.078, 9.391, 5.299], [8.452, 1.066, 11.83], [5.675, 2.207, 15.436], [1.77, 10.483, 5.96], [5.759, 2.565, 7.749], [9.079, 6.213, 18.857], [4.44, 2.435, 23.157], [0.44, 9.438, 21.569], [7.018, 4.145, 19.853], [1.782, 0.57, 19.935], [5.591, 9.587, 19.464], [7.106, 7.685, 22.054], [1.152, 6.376, 17.43], [4.442, 5.933, 23.156], [3.297, 0.685, 23.579], [7.003, 0.627, 19.91], [5.739, 7.683, 23.526], [3.612, 7.645, 15.504], [0.442, 5.937, 21.568], [5.69, 9.437, 21.57], [3.559, 0.627, 16.427], [0.487, 4.184, 23.523], [8.216, 2.435, 21.765], [8.218, 5.935, 21.763], [0.666, 2.44, 19.422], [6.646, 7.82, 19.845], [1.294, 9.486, 17.75], [1.676, 4.248, 19.892], [8.13, 4.431, 18.136], [8.94, 8.956, 13.945], [1.567, 1.99, 17.743], [8.546, 4.185, 23.576], [0.547, 5.844, 19.244], [5.687, 2.436, 21.57], [3.298, 7.686, 23.578], [9.835, 0.88, 19.352], [1.291, 7.652, 19.926], [0.437, 2.434, 21.566], [9.692, 2.434, 23.153], [3.296, 4.186, 23.581], [3.995, 8.822, 18.659], [5.738, 4.184, 23.526], [9.694, 9.434, 23.157], [6.764, 9.564, 17.715], [9.691, 5.934, 23.154], [0.49, 0.686, 23.526], [8.281, 0.487, 18.196], [1.855, 4.185, 22.053], [2.968, 9.436, 21.766], [2.986, 0.028, 18.11], [5.69, 5.934, 21.569], [10.027, 3.886, 18.599], [3.88, 5.412, 16.947], [9.236, 8.993, 18.599], [8.548, 0.687, 23.581], [4.442, 9.435, 23.155], [7.105, 0.685, 22.055], [4.36, 3.657, 19.199], [2.337, 6.188, 15.775], [7.525, 9.577, 15.27], [1.264, 9.622, 14.482], [2.965, 2.436, 21.768], [2.969, 5.934, 21.766], [5.87, 2.476, 19.316], [5.738, 0.687, 23.528], [1.854, 0.684, 22.051], [0.638, 8.369, 13.107], [7.749, 2.394, 18.087], [8.217, 9.435, 21.772], [1.857, 7.685, 22.052], [4.534, 0.862, 19.197], [8.548, 7.682, 23.58], [0.489, 7.686, 23.524], [7.104, 4.185, 22.052], [9.012, 3.509, 13.714], [0.41, 9.493, 19.523], [7.778, 7.595, 18.174], [3.824, 9.788, 14.499], [3.401, 3.206, 17.255], [6.707, 5.963, 17.554], [5.52, 2.505, 17.022], [6.575, 3.392, 14.783], [8.159, 3.537, 11.454], [8.994, 0.26, 16.289], [10.4, 2.537, 15.622], [7.661, 7.588, 12.688], [10.511, 8.648, 16.149], [1.997, 3.997, 15.448], [3.807, 5.264, 14.182], [6.202, 8.367, 14.336], [4.686, 6.012, 19.278], [0.791, 7.026, 14.687], [6.201, 0.73, 15.035], [8.615, 4.343, 16.136], [5.49, 6.34, 15.479]]}, "notes_on_the_results": {"known_limit": "Where our DFT code holds a lanthanide's 4f shell in the core, it uses pslibrary's PAW files with an added f projector. That projector was set by agreement with VASP, so a repeat in VASP isn't wholly independent. "}, "run_times": ["melt and quench of 2 cells with the learned potential PET-MAD, 64 runs (162 atoms): 2,085 to 5,682 s each on 4 vCPUs (AMD EPYC, Intel Xeon).", "r²SCAN relaxation in our DFT code, 128 runs (162 atoms): 158 to 825 s each on 16 vCPUs (AMD EPYC, Intel Xeon).", "HSE06 single point in our DFT code, 4 runs (162 atoms): 717 to 1,024 s each on 16 vCPUs (Intel Xeon)."]}